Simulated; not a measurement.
{"formula": "Ba2MgUO6", "space_group": "Fm-3m", "property": "refractive index and optical absorption", "method": {"name": "r²SCAN by independent particles, moved to HSE06's gap, without excitons, local fields, phonons or spin–orbit coupling", "program": "dft", "known_error": "In our tests on 54 crystals with direct gaps over 1.2 eV, it missed the refractive index measured below the gap by 3% on average, while Abbe numbers were about a quarter too high, and absorption near the edge was often only half the measured."}, "notes": ["With an empty 5f shell, the real absorption can begin far under HSE06's gap. UO₃'s begins about 1 eV under it (Wei et al., Chem. Sci. 16, 6744, 2025), and uranyl salts absorb from 2.5 eV (Skrodzki et al., Sci. Rep. 8, 11629, 2018), though our HSE06 gives UO₂F₂ a gap of 5.0 eV. If p, d or f levels of uranium form a band edge, spin–orbit coupling mixes them, which can brighten a weak or forbidden transition, though not one that parity forbids. r²SCAN misplaces the f levels of uranium, so the transitions from or to them are unreliable.", "The onsets share the error of HSE06's gap. In our three tests on gaps that end in an empty f level, HSE06 without spin–orbit coupling lay 0 to 1.1 eV above the measured optical gap.", "Coordinates of k are in the reciprocal axes of the conventional cell.", "The remaining notes are on the crystal's structure and ground state.", "Where empty 5f levels set the gap, that in r²SCAN can be far narrower than a hybrid functional's, and we haven't tested it against measurement.", "With spin–orbit coupling a gap in r²SCAN is usually too narrow, so it needn't be nearer the real one than the gap without."], "caution": "Some of these results are doubtful; see the notes after them.", "structure": {"cell": {"a": 8.391}, "sites": [["Ba", "8c", 0.25, 0.25, 0.25], ["Mg", "4a", 0, 0, 0], ["U", "4b", 0.5, 0.5, 0.5], ["O", "24e", 0.2518, 0, 0]], "relaxed_in": "r²SCAN", "starting_structure": "a calculated one from the Materials Project"}, "values": {"refractive_index_at_long_wavelengths": 1.99, "electronic_permittivity": 3.96, "refractive_index_at_589_nm": 2.03, "abbe_number": 34, "onset_of_direct_absorption_at_1_per_μm_eV": 4.01, "onset_above_band_gap_eV": 0.07, "onset_of_direct_absorption_at_10_per_μm_eV": 4.83, "direct_absorption_at_589_nm_per_μm": 0, "efficiency_of_an_ideal_solar_cell_0.5_μm_thick_by_direct_absorption_percent": 0.0}, "ground_state": {"method": "r²SCAN", "program": "dft", "energy_above_hull_meV_per_atom": 0, "magnetic_order": "none"}, "notes_on_the_results": {"notes": ["Every transition is moved up by 1.63 eV, which makes the least direct gap 3.95 eV, as in HSE06. That is also its band gap, to within 0.02 eV.", "The transition across r²SCAN's least direct gap, at a point near k = (0.65, 0.65, 0), is forbidden or nearly so: its Kane energy 2|p|²/m is under 0.01 eV. No transition at that point up to 3.0 eV higher has a mean Kane energy of 1 eV.", "Up to 11 eV, the mean ε₂, smoothed, has peaks of 2.3 at 5.0 eV, 2.7 at 5.5 eV, 4.7 at 7.6 eV and 5.9 at 9.1 eV.", "Spin–orbit coupling, which is left out, narrows the least direct gap by 0.31 eV, and may move the onsets by as much."]}, "run_times": {"this_property": ["HSE06 single point with band energies (10 atoms, 4×4×4 k-mesh, bands at 2 k-points): 25 s on 16 vCPUs (AMD EPYC).", "r²SCAN single point with independent-particle optics, 2 runs (10 atoms, 5×5×5 k-mesh): 11 s (1 k-point for the optics, 38 empty bands) and 2.6 min (54 empty bands) on 4 vCPUs (Intel Xeon).", "Together these used 18 vCPU-minutes."]}}